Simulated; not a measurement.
{"formula": "C", "space_group": "Fd-3m", "property": "a first look at the phonon spectrum and its stability", "method": {"name": "harmonic phonons in a learned potential, starting from the crystal as relaxed in r²SCAN", "program": "the learned potential PET-MAD", "settings": {"potential": "PET-MAD"}, "run_in": "PET-MAD", "by_quantity": ["standard entropy: PET-MAD, harmonic, on a structure that the potential relaxed and DFT didn't, at 298 K", "heat capacity: PET-MAD, harmonic, at constant volume, on a structure that the potential relaxed and DFT didn't, at 298 K", "highest phonon at Γ without LO–TO splitting: PET-MAD, harmonic, on a structure that the potential relaxed and DFT didn't"], "in_general": "The potential, and not DFT, relaxes the crystal. Force constants come from moving each atom in a supercell. A potential has no electric fields or spins, so the LO–TO splitting is missing. In PET-MAD, 14 of 217 non-magnetic crystals known at room temperature have imaginary modes, and nine in ten of the stable ones' entropies lie within 8% of measured ones (CRC Handbook; Robie and Hemingway, 1995). The potential gives the forces, and no DFT is run. Our own scripts relax the crystal, and find the force constants and frequencies at the calculated wavevectors. phonopy interpolates, and the scripts sum over its modes."}, "notes": ["Dispersion: every mode's frequency in cm⁻¹ along three lines from Γ, in the reciprocal axes of the conventional cell, up to the wave that doubles the primitive cell. A point with * is interpolated."], "values": {"has_no_imaginary_phonon_by_a_learned_potential": true, "lowest_optical_phonon_at_Γ_(negative_if_imaginary)_by_a_learned_potential_in_cm⁻¹": 1262, "highest_phonon_at_Γ_without_the_LO_shift_by_a_learned_potential_in_cm⁻¹": 1262, "lowest_phonon_among_the_waves_that_double_the_cell_(negative_if_imaginary)_by_a_learned_potential_in_cm⁻¹": 541, "most_imaginary_phonon_(negative_or_0_if_there_is_none)_by_a_learned_potential_in_cm⁻¹": 0, "top_of_the_phonon_spectrum_by_a_learned_potential_in_cm⁻¹": 1318, "mean_phonon_frequency_by_a_learned_potential_in_cm⁻¹": 950, "ratio_of_the_lowest_phonon_gap's_upper_edge_to_its_lower_(1_if_there_is_no_gap)_by_a_learned_potential": 1, "zero-point_energy_by_a_learned_potential_in_meV_per_atom": 176.7, "vibrational_entropy_at_298_K_by_a_learned_potential_in_J/(K·mol_of_atoms)": 2.5, "harmonic_heat_capacity_at_298_K_by_a_learned_potential_in_J/(K·mol_of_atoms)": 6.5}, "structure": {"origin_choice": 2, "cell": {"a": 3.56}, "sites": [["C", "8a", 0.125, 0.125, 0.125]], "relaxed_in": "r²SCAN", "starting_structure": "a measured one from the Crystallography Open Database"}, "notes_on_the_results": {"notes": ["Harmonic phonons in the learned potential PET-MAD, which learned r²SCAN, from moving each atom in a supercell at least 12 Å across. The potential itself relaxed the crystal, to 5.62 Å³ per atom, and every value here is for that structure, which DFT didn't relax.", "Stability: no mode is imaginary at the wavevectors that were calculated, and the interpolation finds none between them, though it can miss a weak instability to a uniform strain.", "At Γ the optical modes are at 1262 (×3) cm⁻¹. The whole spectrum's top is 1318 cm⁻¹.", "On the zone's boundary, where a wave doubles the cell, the lowest mode at each point is 541 cm⁻¹ at L and 783 cm⁻¹ at X. The softest moves the atoms mostly across the wavevector.", "The spectrum has no gap wider than 6 cm⁻¹.", "The mean frequency is 950 cm⁻¹. At 298 K the root-mean-square displacement along one axis is 0.043 Å.", "The zero-point energy is 176.7 meV per atom, and the vibrational free energy, with it, is 175 meV per atom at 298 K, 155 at 600 K and 90 at 1000 K. At 298 K the entropy is 2.5 and the heat capacity at constant volume 6.5 J/(K·mol of atoms), which is 26% of 3R. These leave out anharmonicity, thermal expansion and any part of the electrons or spins.", "Along (ζ, 0, 0), ζ = 0: 0 (×3), 1262 (×3); ζ = 1/4*: 278 (×2), 390, 1230 (×2), 1279; ζ = 1/2: 521 (×2), 741, 1153 (×2), 1313; ζ = 3/4*: 701 (×2), 1013, 1071 (×2), 1303; ζ = 1: 783 (×2), 1024 (×2), 1206 (×2).", "Along (ζ, ζ, 0), ζ = 0: as above; ζ = 1/4: 352, 401, 529, 1208, 1219, 1279; ζ = 1/2: 611, 766, 840, 1108, 1199, 1211; ζ = 3/4: 744, 972, 978, 1042, 1056, 1207; ζ = 1: 783 (×2), 1024 (×2), 1206 (×2).", "Along (ζ, ζ, ζ), ζ = 0: as above; ζ = 1/8*: 224 (×2), 354, 1241 (×2), 1271; ζ = 1/4*: 399 (×2), 673, 1199 (×2), 1290; ζ = 3/8*: 505 (×2), 914, 1169 (×2), 1279; ζ = 1/2: 541 (×2), 1021, 1159 (×2), 1249."]}, "run_times": {"this_calculation": ["The learned potential PET-MAD, relaxation, and finite-displacement phonons in a supercell (256 atoms, 12 displacements): 26 s on 4 vCPUs (AMD EPYC).", "phonopy, phonon spectrum and thermal properties from given force constants (2 atoms): 2 s on 4 vCPUs (Intel Xeon).", "phonopy, phonon dispersion from given force constants (2 atoms): 2 s on 4 vCPUs (Intel Xeon).", "Together these used 2.0 vCPU-minutes."]}}